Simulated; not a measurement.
{"formula": "BaTiN2", "space_group": "P4/nmm", "property": "lattice thermal conductivity", "of": {"temperature_K": 300}, "method": {"name": "the phonons' Boltzmann equation with three-phonon, four-phonon and isotope scattering, and wave-like tunnelling between branches, on forces from r²SCAN", "program": "The DFT code, phono3py 4.13 and FourPhonon 1.3, with our own scripts for the force constants", "known_error": "In our test of r²SCAN near 300 K on 44 crystals that are bonded in three dimensions, it lay typically 13% above single crystals' measured values and 50% above polycrystals', and one in ten was off by a factor of 2."}, "notes": ["The crystal is taken as perfectly ordered, and any mixing of its elements on one kind of site, as in a solid solution, would usually lower the conductivity, and greatly if their masses differ widely.", "The conductivity is a mean over directions, for the perfect lattice as it is at 0 K, whether or not that survives to this temperature.", "The force constants were fitted to the forces in 90 randomly displaced supercells, with Born charges found by perturbation theory with r²SCAN.", "The strongest bonds set the cubic forces' share, which says little of a loosely held atom.", "The carriers' medians are weighted by the heat that each mode carries, and that of the free path needn't be the product of the other two. These medians follow whichever modes still carry the heat, so more scattering can raise them.", "Branches are counted from the lowest at each wavevector.", "The phonons' mesh has 1,183 wavevectors, and a listed mode's share of the heat is that of all its equivalent wavevectors together. The modes nearest Γ also stand for the longer waves that the mesh misses, so their shares, and those of the lowest frequencies, depend on the mesh.", "Tunnelling between branches is in the conductivity, and is left out of the shares of the heat and of the medians.", "The grains' walls are taken to scatter every phonon. The values by axis within one grain have the bulk crystal's tunnelling.", "Wavevectors q are in the reciprocal axes of the conventional cell."], "values": {"conductivity_W_per_m_K": 9.4, "conductivity_by_axis_W_per_m_K": {"a": 10, "b": 10, "c": 7.0}, "isotopically_pure_conductivity_W_per_m_K": 9.4, "conductivity_in_100_nm_grains_W_per_m_K": 6.0, "conductivity_by_axis_within_one_100_nm_grain_W_per_m_K": {"a": 7.1, "b": 7.1, "c": 3.8}, "frequency_below_which_heat_is_carried_in_100_nm_grains_cm-1": {"50%": 99, "90%": 450}, "percent_of_heat_by_the_lowest_three_branches_in_100_nm_grains": 41, "lattice_thermal_diffusivity_mm2_per_s": 4.5, "isochoric_heat_capacity_MJ_per_m3_K": 2.06, "heat_carriers": {"median_free_path_nm": 31, "median_speed_km_per_s": 2.7, "median_lifetime_ps": 13, "percent_of_heat_capacity_that_carries_half_the_heat": 1.9}, "frequency_below_which_heat_is_carried_cm-1": {"50%": 65, "90%": 398}, "percent_of_heat_by_frequency_cm-1": {"0 to 50": 38, "50 to 100": 29, "100 to 150": 7, "150 to 200": 5, "200 to 250": 2, "250 to 300": 2, "300 to 350": 4, "350 to 400": 3, "400 to 450": 3, "450 to 500": 3, "over 500": 4}, "percent_of_heat_by_branch": {"1": 25, "2": 17, "3": 17, "4": 5, "5": 6, "6": 2, "7 to 24": 27}, "modes_that_carry_the_most_heat": [{"branch": 1, "at": "q = (1/13, 0, 0)", "equivalent_wavevectors": 4, "frequency_cm-1": 17, "speed_km_per_s": 2.8, "lifetime_ps": 270, "percent_of_heat": 4.7}, {"branch": 3, "at": "q = (1/13, 0, 0)", "equivalent_wavevectors": 4, "frequency_cm-1": 37, "speed_km_per_s": 5.4, "lifetime_ps": 55, "percent_of_heat": 3.7}, {"branch": 3, "at": "q = (1/13, 0, 1/7)", "equivalent_wavevectors": 8, "frequency_cm-1": 45, "speed_km_per_s": 5.0, "lifetime_ps": 37, "percent_of_heat": 3.6}, {"branch": 1, "at": "q = (0, 0, 1/7)", "equivalent_wavevectors": 2, "frequency_cm-1": 15, "speed_km_per_s": 2.5, "lifetime_ps": 390, "percent_of_heat": 2.5}, {"branch": 2, "at": "q = (0, 0, 1/7)", "equivalent_wavevectors": 2, "frequency_cm-1": 15, "speed_km_per_s": 2.5, "lifetime_ps": 390, "percent_of_heat": 2.5}, {"branch": 2, "at": "q = (1/13, 0, 1/7)", "equivalent_wavevectors": 8, "frequency_cm-1": 33, "speed_km_per_s": 3.7, "lifetime_ps": 36, "percent_of_heat": 1.9}, {"branch": 2, "at": "q = (1/13, 1/13, 0)", "equivalent_wavevectors": 4, "frequency_cm-1": 24, "speed_km_per_s": 2.8, "lifetime_ps": 110, "percent_of_heat": 1.7}, {"branch": 2, "at": "q = (1/13, 0, 0)", "equivalent_wavevectors": 4, "frequency_cm-1": 29, "speed_km_per_s": 4.0, "lifetime_ps": 44, "percent_of_heat": 1.7}], "heat_capacity_weighted_anharmonic_linewidth_percent_of_frequency": 1.7, "cubic_forces_at_classical_thermal_displacements_percent_of_harmonic": 14, "four_phonon_percent_of_heat_carrying_phonons_scattering": 6, "tunnelling_percent_of_conductivity": 2}, "structure": {"origin_choice": 2, "cell": {"a": 3.985, "c": 8.04}, "sites": [["Ba", "2c", 0.25, 0.25, 0.3309], ["Ti", "2c", 0.25, 0.25, 0.9207], ["N", "2a", 0.75, 0.25, 0], ["N", "2c", 0.25, 0.25, 0.6953]], "relaxed_in": "r²SCAN", "starting_structure": "a calculated one, made by putting other elements into a structure from the Materials Project or the Crystallography Open Database and relaxing it with the learned potential PET-OMat"}, "ground_state": {"method": "r²SCAN", "program": "dft", "energy_above_hull_meV_per_atom": 0, "magnetic_order": "none"}, "notes_on_the_results": {"notes": ["The conductivity would be 6% higher without four-phonon scattering, and 2% lower in the relaxation-time approximation.", "Our own correction for the longest sound waves, which phono3py's mesh samples poorly, gives 12% of the conductivity.", "By the fitted force constants, the lowest optical mode at Γ is 81 cm⁻¹, moving the atoms mostly perpendicular to c, with 96% of its kinetic energy on Ba; and the lowest mode of the waves that double the cell, at Z, is 46 cm⁻¹, moving the atoms mostly perpendicular to c, with 54% of its kinetic energy on Ba, 29% on Ti and 17% on N.", "A separate calculation of its harmonic spectrum, by frozen waves, found no imaginary mode at its own wavevectors.", "The remaining notes are on the crystal's structure and ground state.", "At its size, the gap in r²SCAN is typically 20 to 40% too narrow, by our tests, and can be under half the real one."]}, "run_times": {"this_property": ["Drawing of randomly displaced supercells: 1 s on 4 vCPUs (Intel Xeon).", "r²SCAN single point, 80 runs: from 12 s (24 atoms, 12 k-points) to 31 s (40 atoms, 2×2×2 k-mesh) on 4 vCPUs (AMD EPYC), summing to 29 min.", "r²SCAN single point, 14 runs: from 10 s (40 atoms, 12 k-points) to 18 s (40 atoms, 3×3×3 k-mesh) on 16 vCPUs (AMD EPYC), summing to 3.1 min.", "r²SCAN DFPT permittivity and Born charges with their ground state (8 atoms, 192 k-points, further k-points of its own for the field's response): 24 s on 16 vCPUs (AMD EPYC).", "phono3py and FourPhonon, phonon Boltzmann transport with three-phonon scattering and randomly sampled four-phonon processes, after a fit of force constants to given forces (8 atoms, 1,183 three-phonon q-points): 2.6 min on 16 vCPUs (Intel Xeon).", "Together these used 3.6 vCPU-hours."]}}